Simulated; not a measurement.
{"formula": "ScZrIr6", "space_group": "P4/mmm", "property": "Mössbauer parameters", "of": {"nucleus": "193Ir"}, "method": {"name": "r²SCAN", "program": "dft", "known_error": "These runs use's own PAW data, which differ from the ground state's."}, "notes": ["Spin–orbit coupling is left out, which can move the gradients at and beside Ir. In our tests it moved some heavy elements' by next to nothing, and Bi's in Bi₂Se₃ by over half."], "values": {"sites": {"Ir1": {"isomer_shift_mm_per_s": 0.63, "quadrupole_splitting_mm_per_s": -0.35, "Vzz_1e21_V_per_m2": -2.27, "asymmetry": 0, "Vzz_axis": "along c"}, "Ir2": {"isomer_shift_mm_per_s": 0.69, "quadrupole_splitting_mm_per_s": -1.24, "Vzz_1e21_V_per_m2": -8.04, "asymmetry": 0, "Vzz_axis": "along c"}, "Ir3": {"isomer_shift_mm_per_s": 0.65, "quadrupole_splitting_mm_per_s": -0.95, "Vzz_1e21_V_per_m2": -6.18, "asymmetry": 0.06, "Vzz_axis": "at right angles to c"}}, "mean_isomer_shift_mm_per_s": 0.65}, "structure": {"cell": {"a": 3.941, "c": 7.861}, "sites": [["Sc", "1a", 0, 0, 0], ["Zr", "1b", 0, 0, 0.5], ["Ir", "1c", 0.5, 0.5, 0], ["Ir", "1d", 0.5, 0.5, 0.5], ["Ir", "4i", 0, 0.5, 0.2482]], "relaxed_in": "r²SCAN", "starting_structure": "a guess, made by putting other elements into another crystal's structure, and relaxing or resizing it with learned potentials"}, "ground_state": {"method": "r²SCAN", "program": "dft", "energy_above_hull_meV_per_atom": 9, "magnetic_order": "none"}, "notes_on_the_results": {"notes": ["The parameters are for atoms at rest. Velocities are for the γ ray of 73 keV. The splitting has the sign of eQVzz, for the ground level's tabulated quadrupole moment Q of +751 mb (Stone, IAEA, INDC(NDS)-0833, 2021). A site's number counts its element's sites in the structure's order.", "By Löwdin's projections in the DFT code, Ir1's d orbitals hold 7.95 electrons, and dxy + dx²−y² − (dxz + dyz)/2 − dz² is +0.16, with z along the axis of Vzz; Ir2's d orbitals hold 7.95 electrons, and dxy + dx²−y² − (dxz + dyz)/2 − dz² is +0.09, with z along the axis of Vzz; Ir3's d orbitals hold 7.95 electrons, and dxy + dx²−y² − (dxz + dyz)/2 − dz² is +0.12, with z along the axis of Vzz. These counts move charge from anions to cations, so they compare only between sites with like neighbours, and to about 0.03 electron. A positive imbalance makes Vzz more positive, but uneven p orbitals, which aren't counted, often outweigh it.", "The isomer shift is against Ir metal, from the density at the nucleus by a straight line that is fitted to the measured shifts of 7 sites. So few sites make the known error itself unsure, and five of them are complex ions, which we calculated in salts of our own choice."]}, "run_times": {"this_property": ["r²SCAN single point with electric field gradients (8 atoms, 3,150 k-points): 75 s on 4 vCPUs (Intel Xeon).", "r²SCAN single point with electric field gradients on a coarser k-mesh as a check (8 atoms, 1,536 k-points): 32 s on 4 vCPUs (Intel Xeon).", "r²SCAN single point (8 atoms, 810 k-points): 28 s on 4 vCPUs (AMD EPYC).", "Together these used 9.0 vCPU-minutes."]}}